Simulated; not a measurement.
{"series": "elimination from an adsorbed fragment, as the site changes (reaction: GeH₃* + H* → GeH₂* + H₂(g); crystal: Si; face: (001)-2×1; cover of the other sites: H; site's atoms: Ge and Ge)", "what_changes": "the site", "about": "These values are gathered from the members' own records, and the series may have further members that aren't given here. A pair of members is compared in the methods that have both. The methods disagree on it if two put it in opposite orders, each by more than any stated margin, and it's otherwise too close to tell if one is within that margin. Signs are counted likewise. A percentage is null where the mean size is within the margin. Agreement between methods doesn't show that they're right.", "quantities": [{"quantity": "the barrier from the lowest earlier minimum on the surface to the saddle, in eV", "methods_and_checks": ["Plane-wave PAW DFT on slabs in the DFT code, with no zero-point terms. A learned potential proposed the structures, r²SCAN+rVV10 converged them, and any other method is a single point on those. This sort of step hasn't been checked against measurements. Where 17 of our saddles' energies from the gas were set against experiments, mostly for small molecules on silicon and metals, r²SCAN+rVV10 was off by 0.38 eV on average (70% of their mean size), and too low in 16. On the same structures the error was 0.30 eV (55%) in rev-vdW-DF2, 0.28 eV (51%) in RPBE. RPBE has no dispersion term, so can put a state that dispersion binds, as it does a large adsorbed molecule, far too high. The methods' agreement is therefore also counted without it. A value “on a cluster” is a hybrid's on the slab, corrected to the named method on a cluster that is cut from it, and so isn't independent of that hybrid's."], "members": [{"member": "at neighbouring atoms of two dimers in one row (Ge–GeH₃ and Ge–H)", "r²SCAN+rVV10": 2.17, "HSE06-D3(BJ)": 2.21, "rev-vdW-DF2": 2.02, "RPBE": 2.01}, {"member": "at the two atoms of one dimer (Ge–GeH₃ and Ge–H)", "note": "Its own record lists a doubt. Its largest rise ends at a product far above its lowest.", "r²SCAN+rVV10": 2.19, "HSE06-D3(BJ)": 2.18, "rev-vdW-DF2": 1.78, "RPBE": 1.84, "ωB97M-V on a cluster": 2.41}], "agreement": {"margin": 0.03, "all methods but RPBE and ωB97M-V on a cluster": {"on_each_member's_sign": {"agree": 2, "disagree": 0}, "on_each_pair's_order": {"agree": 0, "disagree": 0, "too_close_to_tell": 1}}, "all methods": {"on_each_member's_sign": {"agree": 2, "disagree": 0}, "on_each_pair's_order": {"agree": 0, "disagree": 0, "too_close_to_tell": 1}}, "HSE06-D3(BJ) against r²SCAN+rVV10": {"on_each_member's_sign": {"agree": 2, "disagree": 0}, "on_each_pair's_order": {"agree": 0, "disagree": 0, "too_close_to_tell": 1}, "mean_difference": 0.015, "mean_absolute_difference_as_percent_of_the_mean_size": 1.1, "mean_absolute_difference_in_changes_between_members_as_percent_of_their_mean_size": null}, "rev-vdW-DF2 against r²SCAN+rVV10": {"on_each_member's_sign": {"agree": 2, "disagree": 0}, "on_each_pair's_order": {"agree": 0, "disagree": 0, "too_close_to_tell": 1}, "mean_difference": -0.28, "mean_absolute_difference_as_percent_of_the_mean_size": 12.8, "mean_absolute_difference_in_changes_between_members_as_percent_of_their_mean_size": null}, "RPBE against r²SCAN+rVV10": {"on_each_member's_sign": {"agree": 2, "disagree": 0}, "on_each_pair's_order": {"agree": 0, "disagree": 0, "too_close_to_tell": 1}, "mean_difference": -0.255, "mean_absolute_difference_as_percent_of_the_mean_size": 11.7, "mean_absolute_difference_in_changes_between_members_as_percent_of_their_mean_size": null}}}, {"quantity": "the largest rise on the whole way from the reactants to the products, any desorption included, in eV", "methods_and_checks": ["Plane-wave PAW DFT on slabs in the DFT code, with no zero-point terms. A learned potential proposed the structures, r²SCAN+rVV10 converged them, and any other method is a single point on those. This sort of step hasn't been checked against measurements. Where 17 of our saddles' energies from the gas were set against experiments, mostly for small molecules on silicon and metals, r²SCAN+rVV10 was off by 0.38 eV on average (70% of their mean size), and too low in 16. On the same structures the error was 0.30 eV (55%) in rev-vdW-DF2, 0.28 eV (51%) in RPBE. RPBE has no dispersion term, so can put a state that dispersion binds, as it does a large adsorbed molecule, far too high. The methods' agreement is therefore also counted without it. A value “on a cluster” is a hybrid's on the slab, corrected to the named method on a cluster that is cut from it, and so isn't independent of that hybrid's."], "members": [{"member": "at neighbouring atoms of two dimers in one row (Ge–GeH₃ and Ge–H)", "r²SCAN+rVV10": 2.17, "HSE06-D3(BJ)": 2.21, "rev-vdW-DF2": 2.02, "RPBE": 2.01}, {"member": "at the two atoms of one dimer (Ge–GeH₃ and Ge–H)", "note": "Its own record lists a doubt. Its largest rise ends at a product far above its lowest.", "r²SCAN+rVV10": 2.22, "HSE06-D3(BJ)": 2.24, "rev-vdW-DF2": 1.79, "RPBE": 1.84, "ωB97M-V on a cluster": 2.41}], "agreement": {"margin": 0.03, "all methods but RPBE and ωB97M-V on a cluster": {"on_each_member's_sign": {"agree": 2, "disagree": 0}, "on_each_pair's_order": {"agree": 0, "disagree": 1}}, "all methods": {"on_each_member's_sign": {"agree": 2, "disagree": 0}, "on_each_pair's_order": {"agree": 0, "disagree": 1}}, "HSE06-D3(BJ) against r²SCAN+rVV10": {"on_each_member's_sign": {"agree": 2, "disagree": 0}, "on_each_pair's_order": {"agree": 0, "disagree": 0, "too_close_to_tell": 1}, "mean_difference": 0.03, "mean_absolute_difference_as_percent_of_the_mean_size": 1.4, "mean_absolute_difference_in_changes_between_members_as_percent_of_their_mean_size": 40.0}, "rev-vdW-DF2 against r²SCAN+rVV10": {"on_each_member's_sign": {"agree": 2, "disagree": 0}, "on_each_pair's_order": {"agree": 0, "disagree": 1}, "mean_difference": -0.29, "mean_absolute_difference_as_percent_of_the_mean_size": 13.2, "mean_absolute_difference_in_changes_between_members_as_percent_of_their_mean_size": 560.0}, "RPBE against r²SCAN+rVV10": {"on_each_member's_sign": {"agree": 2, "disagree": 0}, "on_each_pair's_order": {"agree": 0, "disagree": 1}, "mean_difference": -0.27, "mean_absolute_difference_as_percent_of_the_mean_size": 12.3, "mean_absolute_difference_in_changes_between_members_as_percent_of_their_mean_size": 440.0}}}, {"quantity": "the reaction energy, in eV", "methods_and_checks": ["Plane-wave PAW DFT on slabs in the DFT code, with no zero-point terms. A learned potential proposed the structures, r²SCAN+rVV10 converged them, and any other method is a single point on those. This sort of step hasn't been checked against measurements. Where 17 of our saddles' energies from the gas were set against experiments, mostly for small molecules on silicon and metals, r²SCAN+rVV10 was off by 0.38 eV on average (70% of their mean size), and too low in 16. On the same structures the error was 0.30 eV (55%) in rev-vdW-DF2, 0.28 eV (51%) in RPBE. RPBE has no dispersion term, so can put a state that dispersion binds, as it does a large adsorbed molecule, far too high. The methods' agreement is therefore also counted without it. A value “on a cluster” is a hybrid's on the slab, corrected to the named method on a cluster that is cut from it, and so isn't independent of that hybrid's."], "members": [{"member": "at neighbouring atoms of two dimers in one row (Ge–GeH₃ and Ge–H)", "r²SCAN+rVV10": 0.9, "CCSD(T) on a cluster": 0.98, "HSE06-D3(BJ)": 0.94, "rev-vdW-DF2": 0.71, "RPBE": 0.65, "ωB97M-V on a cluster": 1.03}, {"member": "at the two atoms of one dimer (Ge–GeH₃ and Ge–H)", "note": "Its own record lists a doubt. Its largest rise ends at a product far above its lowest.", "r²SCAN+rVV10": 1.1, "HSE06-D3(BJ)": 1.19, "rev-vdW-DF2": 0.98, "RPBE": 0.93}], "agreement": {"margin": 0.03, "all methods but CCSD(T) on a cluster and RPBE and ωB97M-V on a cluster": {"on_each_member's_sign": {"agree": 2, "disagree": 0}, "on_each_pair's_order": {"agree": 1, "disagree": 0}}, "all methods": {"on_each_member's_sign": {"agree": 2, "disagree": 0}, "on_each_pair's_order": {"agree": 1, "disagree": 0}}, "HSE06-D3(BJ) against r²SCAN+rVV10": {"on_each_member's_sign": {"agree": 2, "disagree": 0}, "on_each_pair's_order": {"agree": 1, "disagree": 0}, "mean_difference": 0.065, "mean_absolute_difference_as_percent_of_the_mean_size": 6.5, "mean_absolute_difference_in_changes_between_members_as_percent_of_their_mean_size": 25.0}, "rev-vdW-DF2 against r²SCAN+rVV10": {"on_each_member's_sign": {"agree": 2, "disagree": 0}, "on_each_pair's_order": {"agree": 1, "disagree": 0}, "mean_difference": -0.155, "mean_absolute_difference_as_percent_of_the_mean_size": 15.5, "mean_absolute_difference_in_changes_between_members_as_percent_of_their_mean_size": 35.0}, "RPBE against r²SCAN+rVV10": {"on_each_member's_sign": {"agree": 2, "disagree": 0}, "on_each_pair's_order": {"agree": 1, "disagree": 0}, "mean_difference": -0.21, "mean_absolute_difference_as_percent_of_the_mean_size": 21.0, "mean_absolute_difference_in_changes_between_members_as_percent_of_their_mean_size": 40.0}}}]}